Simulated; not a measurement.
{"formula": "Co5NiAl6", "space_group": "Cmmm", "property": "plasma frequency and Fermi velocity", "method": {"name": "r²SCAN", "program": "The DFT code and BoltzTraP2 26.3.1", "known_error": "In our tests on 28 metals, its plasma frequencies missed the measured ones by 13% in the median and were mostly too high, most of all in the magnets Fe and FeSn, at 1.7 and 2.6 times the measured."}, "notes": ["BoltzTraP2 interpolated the bands from 662 irreducible k-points. The sums over the Fermi surface are at 300 K, without spin–orbit coupling. The plasma frequency is Drude's, unscreened. All electrons are taken to have one mean free path λ, which isn't calculated. Correlations that make electrons heavier are left out.", "These are the figures of the magnetic order that is given, and can change much with that order.", "The remaining notes are on the crystal's structure and ground state.", "r²SCAN puts the magnetic metals Cr, Fe and Co too low in energy beside many of their compounds, so one that has been made can seem unstable, most of all where that element is among its competing phases.", "r²SCAN can give a metal moments that are too large, or that the real one lacks, and can choose the wrong order."], "structure": {"cell": {"a": 4.046, "b": 12.139, "c": 5.62}, "sites": [["Co", "2a", 0, 0, 0], ["Co", "4i", 0, 0.3339, 0], ["Co", "4j", 0, 0.3351, 0.5], ["Ni", "2d", 0, 0, 0.5], ["Al", "4l", 0, 0.5, 0.2459], ["Al", "8n", 0, 0.1681, 0.2477]], "relaxed_in": "r²SCAN", "starting_structure": "a calculated one from the Alexandria database"}, "values": {"plasma_frequency_eV": 4.39, "rms_fermi_velocity_1e5_m_per_s": 6.06, "resistivity_times_mean_free_path_1e-16_ohm_m2": 16.2, "lowest_plasma_frequency_eV": 2.96, "highest_plasma_frequency_eV": 5.04, "resistivity_times_mean_free_path_along_best_axis_1e-16_ohm_m2": 12.0, "resistivity_times_mean_free_path_along_worst_axis_1e-16_ohm_m2": 37.2, "spin_polarisation_of_current_percent": 15}, "ground_state": {"method": "r²SCAN", "program": "dft", "energy_above_hull_meV_per_atom": 1, "magnetic_order": "ferrimagnetic"}, "notes_on_the_results": {"notes": ["The plasma frequency is 5.04 eV along a, 4.85 along b and 2.96 along c, with a root mean square of 4.39.", "The resistivity times λ is 12.0 × 10⁻¹⁶ Ω m² along a, 13.4 along b and 37.2 along c, with a harmonic mean of 16.2.", "The mean plasma frequency is 3.33 eV for the majority spin and 2.85 eV for the minority spin, which add in squares. In these sums the two spins have 0.10 and 0.13 states per eV and atom, with root-mean-square velocities of 6.84 and 5.33 × 10⁵ m/s. With one relaxation time, the current's spin polarisation is 15%, in favour of the majority spin."]}, "run_times": {"this_property": ["r²SCAN single point with band energies, 6 runs (12 atoms, 576 k-points, spin-polarised): from 18 s (bands at 102 k-points) to 30 s (bands at 331 k-points) on 16 vCPUs (AMD EPYC), summing to 2.6 min.", "BoltzTraP2, band interpolation and Boltzmann transport, 3 runs (12 atoms, 12 bands): from 9 s (102 irreducible k-points) to 13 s (662 irreducible k-points) on 4 vCPUs (AMD EPYC), summing to 32 s.", "Together these used 44 vCPU-minutes."]}}